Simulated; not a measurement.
{"formula": "C17H38N4O3", "space_group": "P1", "property": "spin–orbit splittings at the band edges", "method": {"name": "r²SCAN with spin–orbit coupling", "program": "dft", "known_error": "In our tests on 11 semiconductors with no atom heavier than tellurium, r²SCAN's split-off energies were typically 5% under the measured ones (in Carrier and Wei, arXiv:cond-mat/0403409), while its gaps are usually too narrow, and its spin splittings have had only one test against measurement (Sakano et al., arXiv:1205.3005)."}, "notes": ["The bands, and so the gap, were made self-consistent with spin–orbit coupling, with no atom moved.", "Coordinates of k are in the reciprocal axes of the conventional cell.", "The remaining notes are on the crystal's structure and ground state.", "In a crystal of molecules, the gap in r²SCAN+rVV10 was typically 35 to 45% narrower than by G₀W₀ in our tests."], "caution": "The crystal's structure or ground state is in some doubt; see the notes after the results.", "structure": {"cell": {"a": 7.626, "b": 9.078, "c": 9.033, "alpha": 117.91, "beta": 106.77, "gamma": 102.17}, "sites": [["C", "1a", 0, 0, 0], ["C", "1a", 0.0727, 0.7189, 0.1942], ["C", "1a", 0.1115, 0.8435, 0.3964], ["C", "1a", 0.1206, 0.9393, 0.1083], ["C", "1a", 0.3146, 0.731, 0.761], ["C", "1a", 0.4762, 0.5224, 0.3589], ["C", "1a", 0.5665, 0.3319, 0.7459], ["C", "1a", 0.5861, 0.6604, 0.3316], ["C", "1a", 0.5298, 0.8145, 0.9056], ["C", "1a", 0.6652, 0.1828, 0.4902], ["C", "1a", 0.7391, 0.3393, 0.6931], ["C", "1a", 0.659, -0.0116, 0.9359], ["C", "1a", 0.8099, 0.7019, 0.4034], ["C", "1a", 0.8481, 0.2929, 0.3559], ["C", "1a", 0.9701, 0.0319, 0.5715], ["C", "1a", 0.9988, 0.183, 0.5379], ["C", "1a", 0.9525, 0.2484, 0.2299], ["H", "1a", 0.0759, 0.3164, 0.6738], ["H", "1a", 0.1063, 0.0751, 0.6943], ["H", "1a", 0.0988, 0.1761, 0.4718], ["H", "1a", 0.1831, 0.7979, 0.4817], ["H", "1a", 0.1093, 0.2819, 0.3116], ["H", "1a", 0.1008, 0.1084, 0.0021], ["H", "1a", 0.2115, 0.712, 0.1863], ["H", "1a", 0.2181, 0.9804, 0.4557], ["H", "1a", 0.205, 1.0534, 0.2574], ["H", "1a", 0.2312, 0.9039, 0.061], ["H", "1a", 0.2212, 0.6254, 0.7652], ["H", "1a", 0.3222, 0.5102, 0.3238], ["H", "1a", 0.2524, 0.8339, 0.7869], ["H", "1a", 0.3046, 0.6693, 0.6204], ["H", "1a", 0.4482, 0.3442, 0.6551], ["H", "1a", 0.4696, 0.3884, 0.2628], ["H", "1a", 0.5025, 0.2038, 0.7322], ["H", "1a", 0.55, 0.5587, 0.5017], ["H", "1a", 0.5172, 0.6859, 0.1191], ["H", "1a", 0.5686, 0.7881, 0.4104], ["H", "1a", 0.6151, 0.4431, 0.8906], ["H", "1a", 0.5463, 0.1956, 0.4009], ["H", "1a", 0.595, 0.054, 0.4736], ["H", "1a", 0.5963, 0.7147, 0.8592], ["H", "1a", 0.6583, 0.9588, 0.1885], ["H", "1a", 0.5954, 0.0891, -0.0146], ["H", "1a", 0.6521, -0.0389, 0.8014], ["H", "1a", 0.7009, 0.2831, 0.2803], ["H", "1a", 0.8227, 0.5794, 0.3066], ["H", "1a", 0.8543, 0.3245, 0.7857], ["H", "1a", 0.8699, 0.7231, 0.542], ["H", "1a", 0.8477, 0.0172, 0.6103], ["H", "1a", 0.8798, 0.607, 0.8482], ["H", "1a", 0.874, 0.8127, 0.1145], ["H", "1a", 0.97, 0.5795, 0.1336], ["H", "1a", 0.9113, 0.8834, 0.8537], ["H", "1a", 0.9337, 0.4355, 0.4757], ["H", "1a", 0.9566, 0.3418, 0.1833], ["O", "1a", 0.4937, 0.5865, 0.1376], ["O", "1a", 0.5301, 0.8549, 0.0787], ["O", "1a", 0.8242, 0.5054, 0.7125], ["N", "1a", 0.8123, 0.168, 0.4147], ["N", "1a", 0.9267, 0.8553, 0.408], ["N", "1a", 0.8634, 0.0586, 0.0744], ["N", "1a", 0.9819, 0.7788, 0.0787]], "relaxed_in": "r²SCAN+rVV10", "starting_structure": "a measured one from the Crystallography Open Database"}, "values": {"r²SCAN_gap_without_the_coupling_eV": 4.81, "r²SCAN_gap_with_the_coupling_eV": 4.81, "valence_top_at": "zone-boundary point k = (0.5, 0, 0)", "conduction_bottom_at": "zone-boundary point k = (0, 0.5, −0.5)", "valence_spin_splitting_meV": 0, "valence_spin_splitting_coefficient_α_eV_Å": "under 0.05", "conduction_spin_splitting_meV": 0, "conduction_spin_splitting_coefficient_α_eV_Å": "under 0.05"}, "ground_state": {"method": "r²SCAN+rVV10", "program": "dft", "energy_above_hull_meV_per_atom": 134, "magnetic_order": "none"}, "notes_on_the_results": {"notes": ["Without the coupling, neither edge is a threefold level that lies clear of the other bands, so no split-off energy is given.", "Spins at the valence edge: the band's two branches lie within 1 meV of each other. Near the zone-boundary point k = (0.5, 0, 0) they have no splitting that is linear in k, or one with a coefficient under 0.05 eV Å.", "Spins at the conduction edge: the band's two branches lie within 1 meV of each other. Near the zone-boundary point k = (0, 0.5, −0.5) they have no splitting that is linear in k, or one with a coefficient under 0.05 eV Å.", "The remaining notes are on the crystal's structure and ground state.", "The crystal's relaxation moved far from the starting structure.", "Its volume ends 6% smaller than in the measured structure from which it began. The calculation leaves out thermal and zero-point expansion."]}, "run_times": {"this_property": ["r²SCAN single point, 2 runs (62 atoms): 8 s (3×3×3 k-mesh) and 21 s (80 k-points) on 16 vCPUs (AMD EPYC).", "r²SCAN single point with band energies, 3 runs (62 atoms, 3×3×3 k-mesh): from 12 s (bands at 15 k-points) to 38 s (bands at 93 k-points) on 16 vCPUs (AMD EPYC), summing to 82 s.", "r²SCAN+SOC single point with band energies (62 atoms, 3×3×3 k-mesh, with a search for the band edges over many further k-points): 98 s on 16 vCPUs (AMD EPYC).", "Together these used 56 vCPU-minutes."]}}